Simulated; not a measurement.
{"formula": "Cs2CdCr4O14·2H2O", "space_group": "P-1", "property": "orbital make-up of the electronic states", "method": {"name": "r²SCAN, with Löwdin's projections of the states", "program": "our DFT code", "known_error": "In our tests on 61 crystals, our DFT code and VASP agreed within 0.05 eV on a centre and 1 point on a share nine times in ten, but another choice of orbitals often changes a share by 10 to 60% of itself, and typically moves a centre by 0.1 eV, or by 0.3 for an early metal's d and 0.7 for a metal's p."}, "notes": ["Our DFT code projects the states on free atoms' orbitals, made orthogonal by Löwdin's method, and our own script averages over energy, so counts and shares are approximate.", "A shell's centre is the mean energy of the middle 80% of its filled states, over all its element's atoms, and its marks are the means around their 10% and 90% points. Its count includes its share of the bonds, so a formally empty shell has one too.", "What a shell has below the lowest energy that is counted, as in the 2s bands of N, O and F, is left out, so its count can be short.", "In our tests against measurement (in arXiv:1505.05245 and arXiv:2007.11150), r²SCAN put the d states of Zn and Cd 1.6 to 3.2 eV too high.", "Energies are from the valence-band top, and states are counted down to −12 eV, or −17 for Cs 5p and Cd 4d. A shell may have gaps between its marks, so its centre is a mean and needn't be a level. Weight in a distant band can pull a mark far out, and the centre too.", "The shares of the highest filled and the lowest empty state are means over any states that are degenerate with them. Those within 0.3 eV can differ, since a flatter band nearby can outweigh that state.", "The rest of the states lies in shells that aren't named, such as most elements' outer s, or in no orbital, as between the atoms. Most metals' empty p shells aren't projected on, so their neighbours' counts and shares take in part of that weight.", "The empty d shell of Cs isn't projected on, so the other atoms' shares take in part of that weight.", "These states are calculated without spin–orbit coupling, which would split Cs 5p.", "The remaining notes are on the crystal's structure and ground state.", "In a chromate or an alkali metal's vanadate, the gap in r²SCAN can be too wide, as four were by 15 to 23% in our tests."], "structure": {"cell": {"a": 7.542, "b": 7.968, "c": 8.042, "alpha": 90.99, "beta": 117.77, "gamma": 97.03}, "sites": [["Cs", "2i", 0.2647, 0.6679, 0.7422], ["Cd", "1a", 0, 0, 0], ["Cr", "2i", 0.262, 0.1724, 0.4944], ["Cr", "2i", 0.2894, 0.6496, 0.2436], ["O", "2i", 0.111, 0.5731, 0.2856], ["O", "2i", 0.1036, 0.1596, 0.2698], ["O", "2i", 0.1709, 0.267, 0.6101], ["O", "2i", 0.2257, 0.1879, 0.9572], ["O", "2i", 0.2344, 0.8151, 0.1246], ["O", "2i", 0.3026, 0.9897, 0.5651], ["O", "2i", 0.3356, 0.51, 0.1261], ["O", "2i", 0.5067, 0.7072, 0.4637], ["H", "2i", 0.1924, 0.2082, 0.8264], ["H", "2i", 0.2414, 0.3004, 0.0181]], "relaxed_in": "r²SCAN", "starting_structure": "a calculated one from the Materials Project"}, "values": {"filled_shells": {"Cs 5p": {"electrons_per_atom": 6.0, "centre_eV": -5.38, "lower_mark_eV": -5.5, "upper_mark_eV": -4.2}, "Cd 4d": {"electrons_per_atom": 9.9, "centre_eV": -5.65, "lower_mark_eV": -6.3, "upper_mark_eV": -3.5}, "Cr 3d": {"electrons_per_atom": 3.9, "centre_eV": -3.43, "lower_mark_eV": -4.5, "upper_mark_eV": -2.5}, "O 2p": {"electrons_per_atom": 4.7, "centre_eV": -2.09, "lower_mark_eV": -4.7, "upper_mark_eV": -0.4}, "H 1s": {"electrons_per_atom": 0.3, "centre_eV": -6.48, "lower_mark_eV": -7.0, "upper_mark_eV": -3.8}}, "shares_within_0.3_eV_of_the_valence_band_top_percent": {"O 2p": 96, "Cd 4d": 2, "the rest": 1}, "shares_within_0.3_eV_of_the_conduction_band_bottom_percent": {"Cr 3d": 55, "O 2p": 39, "the rest": 6}, "shares_of_the_highest_filled_state_percent": {"O 2p": 96, "Cd 4d": 3, "the rest": 1}, "shares_of_the_lowest_empty_state_percent": {"Cr 3d": 54, "O 2p": 40, "H 1s": 1, "the rest": 6}}, "ground_state": {"method": "r²SCAN", "program": "our DFT code", "energy_above_hull_meV_per_atom": 0, "magnetic_order": "none"}, "notes_on_the_results": {"notes": ["The highest energy at which Cs 5p holds most of the states is −5.24 eV, and the next band begins 0.50 eV above that."]}, "run_times": {"this_property": ["Our DFT code, r²SCAN single point with density of states (27 atoms, 4×4×4 k-mesh, 504-point k-mesh for the density of states): 97 s on 16 vCPUs (AMD EPYC)."]}}